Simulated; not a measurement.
{"material": "MoSi₂N₄ on HfSe₃", "family": "stacked monolayers of unlike semiconductors", "design": {"first": "HfSe3", "second": "MoSi2N4"}, "what": "The band offsets of one monolayer on another. The barrier for an electron is the second sheet's conduction edge less the first's, and for a hole the first's valence edge less the second's. Where a sheet's two faces are of different elements, the one named last faces the other sheet. A polar sheet's free structure may be given either way up. No sheet's stability was tested. Structures are Cartesian, in Å.", "method": "Each free sheet is relaxed in r²SCAN+rVV10 within its structure type, after a rough relaxation in PBEsol. Its band edges against the vacuum are HSE06's, with r²SCAN's shift by spin–orbit coupling. A slightly strained common cell, relaxed in r²SCAN+rVV10, adds the dipole that joining makes. It stands for a twisted or incommensurate stack, on which the spacing and binding depend. The sheets' mixing of states and screening of each other are left out, as are excitons, and an alloy is one ordered cell. All is in VASP, without spin polarisation.", "check_against_measurements": {"summary": "No barrier for electrons was scored against a measurement in this family. Five between dichalcogenides of Mo, W or Pt were missed by 0.07 eV on average (Baranowski 2017, Li 2021, Catanzaro 2023, Zhao 2024, Zhang 2025). The one that was found for another sheet, from MoS₂ into BN, is converted from two measurements for holes that disagree (Xing 2020, Huberich 2026), and the calculation is 1.3 eV under their mean. The barrier for holes failed its check, mostly through doubtful measurements that it missed by up to 2.8 eV, as from WSe₂ into SnS₂ (Zribi 2019). It was 0.4 to 0.5 eV too small into BN from three dichalcogenides (Ulstrup 2019, Sushko 2020, Magorrian 2022), and 0.4 too large from MoSe₂ into PbI₂ (Xiao 2020). From WS₂ into GaS it is 0.97 eV, against 0.58 for stoichiometric GaS and 0.92 for a sulphur-poor film (Lu 2021). The least change below is a guess from those misses. No binding energy was checked.", "properties": {"barrier for electrons": {"bar": "unchecked", "least_change_taken_as_resolved": "0.6 eV"}}, "failed": {"barrier for holes": "an error in a change of 1.12 eV, against a bar of 0.35 and 1.07 for predicting no change, mostly through three doubtful measurements among nine"}}, "caution": "Some of these results are doubtful; see the notes after them.", "first": {"name": "HfSe3", "formula": "HfSe3", "structure_type": "chains of trigonal prisms, like ZrSe₃", "edges_against_the_facing_vacuum_eV": {"r2SCAN": {"valence": -5.581, "conduction": -4.835}, "HSE06": {"valence": -5.812, "conduction": -4.623}, "HSE06_with_spin_orbit_shift": {"valence": -5.667, "conduction": -4.614}}, "edges_in_this_cell's_zone": ["Γ", "0.60 Å⁻¹ from Γ"], "gap_eV": 1.053, "least_direct_gap_eV": 1.245, "vacuum_rise_from_far_to_facing_side_eV": 0.0, "before_relaxing": {"symbols": ["Se", "Hf", "Se", "Se", "Hf", "Se", "Se", "Se"], "cell": [[3.7495, 0.0, 0.0], [0.0, 5.448172, 0.0], [0.0, 0.0, 20.192354]], "positions": [[2.812125, 4.730988, 7.0], [0.937375, 3.537263, 8.615598], [2.812125, 2.343537, 7.0], [2.812125, 3.537263, 10.597301], [2.812125, 0.813177, 11.576756], [0.937375, 0.813177, 9.595053], [0.937375, 5.067623, 13.192354], [0.937375, 2.006902, 13.192354]]}, "relaxed": {"symbols": ["Se", "Hf", "Se", "Se", "Hf", "Se", "Se", "Se"], "cell": [[3.722391, 0.0, 0.0], [0.0, 5.417273, 0.0], [0.0, 0.0, 20.156427]], "positions": [[2.791793, 4.696473, 7.0], [0.930598, 3.517202, 8.612925], [2.791793, 2.337931, 7.0], [2.791793, 3.517202, 10.576239], [2.791793, 0.808565, 11.543501], [0.930598, 0.808565, 9.580187], [0.930598, 5.046568, 13.156427], [0.930598, 1.987836, 13.156427]]}}, "second": {"name": "MoSi2N4", "formula": "MoSi2N4", "structure_type": "seven planes, like MoSi₂N₄", "edges_against_the_facing_vacuum_eV": {"r2SCAN": {"valence": -5.444, "conduction": -3.516}, "HSE06": {"valence": -5.892, "conduction": -3.493}, "HSE06_with_spin_orbit_shift": {"valence": -5.893, "conduction": -3.497}}, "edges_in_this_cell's_zone": ["Γ", "K"], "gap_eV": 2.396, "least_direct_gap_eV": 2.538, "vacuum_rise_from_far_to_facing_side_eV": -0.0, "before_relaxing": {"symbols": ["N", "Si", "N", "Mo", "N", "Si", "N"], "cell": [[2.9484, 0.0, 0.0], [-1.4742, 2.553389, 0.0], [0.0, 0.0, 21.283563]], "positions": [[1.4742, 0.85113, 7.0], [0.0, 1.70226, 7.643982], [0.0, 1.70226, 9.463982], [0.0, 0.0, 10.641782], [0.0, 1.70226, 11.819581], [0.0, 1.70226, 13.639581], [1.4742, 0.85113, 14.283563]]}, "relaxed": {"symbols": ["N", "Si", "N", "Mo", "N", "Si", "N"], "cell": [[2.891217, 0.0, 0.0], [-1.445609, 2.503867, 0.0], [0.0, 0.0, 20.957404]], "positions": [[1.445609, 0.834622, 7.0], [0.0, 1.669245, 7.495911], [0.0, 1.669245, 9.231317], [0.0, -0.0, 10.478702], [0.0, 1.669245, 11.726088], [0.0, 1.669245, 13.461494], [1.445609, 0.834622, 13.957404]]}}, "alignment": "type I, with both carriers lowest in HfSe₃", "barriers_from_first_into_second_eV": {"electron": 1.032, "hole": 0.311}, "stack": {"principal_strains": [[0.0183, -0.0234], [0.0251, -0.0173]], "spacing_A": 3.417, "rigid_binding_meV_per_A2": 18.36, "rise_of_second_sheet_by_the_dipole_eV": -0.085, "before_relaxing": {"symbols": ["Se", "Hf", "Se", "Se", "Hf", "Se", "Se", "Se", "Se", "Hf", "Se", "Se", "Hf", "Se", "Se", "Se", "Se", "Hf", "Se", "Se", "Hf", "Se", "Se", "Se", "Se", "Hf", "Se", "Se", "Hf", "Se", "Se", "Se", "N", "Si", "N", "Mo", "N", "Si", "N", "N", "Si", "N", "Mo", "N", "Si", "N", "N", "Si", "N", "Mo", "N", "Si", "N", "N", "Si", "N", "Mo", "N", "Si", "N", "N", "Si", "N", "Mo", "N", "Si", "N", "N", "Si", "N", "Mo", "N", "Si", "N", "N", "Si", "N", "Mo", "N", "Si", "N", "N", "Si", "N", "Mo", "N", "Si", "N", "N", "Si", "N", "Mo", "N", "Si", "N", "N", "Si", "N", "Mo", "N", "Si", "N", "N", "Si", "N", "Mo", "N", "Si", "N"], "cell": [[7.547805, 0.0, 0.0], [0.276872, 10.62786, 0.0], [0.0, 0.0, 30.245831]], "positions": [[2.950443, 4.60688, 7.0], [1.033356, 3.450106, 8.612925], [2.890171, 2.293331, 7.0], [2.920307, 3.450106, 10.576239], [2.851089, 0.79314, 11.543501], [0.964138, 0.79314, 9.580187], [1.072439, 4.950297, 13.156427], [0.994274, 1.949915, 13.156427], [3.088879, 9.92081, 7.0], [1.171792, 8.764036, 8.612925], [3.028607, 7.607261, 7.0], [3.058743, 8.764036, 10.576239], [2.989525, 6.10707, 11.543501], [1.102574, 6.10707, 9.580187], [1.210874, 10.264227, 13.156427], [1.13271, 7.263845, 13.156427], [6.724345, 4.60688, 7.0], [4.807259, 3.450106, 8.612925], [6.664074, 2.293331, 7.0], [6.69421, 3.450106, 10.576239], [6.624992, 0.79314, 11.543501], [4.738041, 0.79314, 9.580187], [4.846341, 4.950297, 13.156427], [4.768177, 1.949915, 13.156427], [6.862781, 9.92081, 7.0], [4.945695, 8.764036, 8.612925], [6.80251, 7.607261, 7.0], [6.832645, 8.764036, 10.576239], [6.763427, 6.10707, 11.543501], [4.876477, 6.10707, 9.580187], [4.984777, 10.264227, 13.156427], [4.906612, 7.263845, 13.156427], [4.416404, 8.543466, 23.245831], [5.526451, 7.25524, 22.74992], [5.526451, 7.25524, 21.014514], [6.025844, 8.865522, 19.767129], [5.526451, 7.25524, 18.519743], [5.526451, 7.25524, 16.784337], [4.416404, 8.543466, 16.288427], [5.027058, 5.644959, 23.245831], [6.137104, 4.356733, 22.74992], [6.137104, 4.356733, 21.014514], [6.636498, 5.967015, 19.767129], [6.137104, 4.356733, 18.519743], [6.137104, 4.356733, 16.784337], [5.027058, 5.644959, 16.288427], [5.637711, 2.746451, 23.245831], [6.747758, 1.458225, 22.74992], [6.747758, 1.458225, 21.014514], [7.247151, 3.068507, 19.767129], [6.747758, 1.458225, 18.519743], [6.747758, 1.458225, 16.784337], [5.637711, 2.746451, 16.288427], [1.696918, 9.509635, 23.245831], [2.806965, 8.221409, 22.74992], [2.806965, 8.221409, 21.014514], [3.306358, 9.831691, 19.767129], [2.806965, 8.221409, 18.519743], [2.806965, 8.221409, 16.784337], [1.696918, 9.509635, 16.288427], [2.307571, 6.611128, 23.245831], [3.417618, 5.322902, 22.74992], [3.417618, 5.322902, 21.014514], [3.917012, 6.933184, 19.767129], [3.417618, 5.322902, 18.519743], [3.417618, 5.322902, 16.784337], [2.307571, 6.611128, 16.288427], [2.918225, 3.712621, 23.245831], [4.028272, 2.424394, 22.74992], [4.028272, 2.424394, 21.014514], [4.527665, 4.034676, 19.767129], [4.028272, 2.424394, 18.519743], [4.028272, 2.424394, 16.784337], [2.918225, 3.712621, 16.288427], [3.528879, 0.814113, 23.245831], [4.915797, 10.153747, 22.74992], [4.915797, 10.153747, 21.014514], [5.138319, 1.136169, 19.767129], [4.915797, 10.153747, 18.519743], [4.915797, 10.153747, 16.784337], [3.528879, 0.814113, 16.288427], [7.13589, 7.577297, 23.245831], [0.698132, 6.289071, 22.74992], [0.698132, 6.289071, 21.014514], [1.197525, 7.899353, 19.767129], [0.698132, 6.289071, 18.519743], [0.698132, 6.289071, 16.784337], [7.13589, 7.577297, 16.288427], [7.746544, 4.67879, 23.245831], [1.308786, 3.390563, 22.74992], [1.308786, 3.390563, 21.014514], [1.808179, 5.000845, 19.767129], [1.308786, 3.390563, 18.519743], [1.308786, 3.390563, 16.784337], [7.746544, 4.67879, 16.288427], [0.809392, 1.780282, 23.245831], [1.919439, 0.492056, 22.74992], [1.919439, 0.492056, 21.014514], [2.418833, 2.102338, 19.767129], [1.919439, 0.492056, 18.519743], [1.919439, 0.492056, 16.784337], [0.809392, 1.780282, 16.288427], [6.525237, 10.475804, 23.245831], [7.635283, 9.187578, 22.74992], [7.635283, 9.187578, 21.014514], [0.31, 0.17, 19.767129], [7.635283, 9.187578, 18.519743], [7.635283, 9.187578, 16.784337], [6.525237, 10.475804, 16.288427]]}, "relaxed": {"symbols": ["Se", "Hf", "Se", "Se", "Hf", "Se", "Se", "Se", "Se", "Hf", "Se", "Se", "Hf", "Se", "Se", "Se", "Se", "Hf", "Se", "Se", "Hf", "Se", "Se", "Se", "Se", "Hf", "Se", "Se", "Hf", "Se", "Se", "Se", "N", "Si", "N", "Mo", "N", "Si", "N", "N", "Si", "N", "Mo", "N", "Si", "N", "N", "Si", "N", "Mo", "N", "Si", "N", "N", "Si", "N", "Mo", "N", "Si", "N", "N", "Si", "N", "Mo", "N", "Si", "N", "N", "Si", "N", "Mo", "N", "Si", "N", "N", "Si", "N", "Mo", "N", "Si", "N", "N", "Si", "N", "Mo", "N", "Si", "N", "N", "Si", "N", "Mo", "N", "Si", "N", "N", "Si", "N", "Mo", "N", "Si", "N", "N", "Si", "N", "Mo", "N", "Si", "N"], "cell": [[7.547805, 0.0, 0.0], [0.276872, 10.62786, 0.0], [0.0, 0.0, 30.506279]], "positions": [[2.94254, 4.624338, 7.0], [1.033346, 3.450481, 8.598557], [2.898504, 2.274845, 7.004389], [2.920102, 3.450327, 10.554645], [2.850485, 0.791098, 11.55341], [0.963087, 0.793013, 9.596028], [1.089804, 4.933127, 13.146387], [0.986988, 1.973482, 13.136034], [3.080876, 9.938227, 7.0001], [1.171648, 8.764434, 8.598841], [3.036822, 7.588831, 7.004229], [3.058336, 8.764105, 10.555834], [2.989343, 6.107469, 11.554547], [1.102014, 6.1077, 9.597815], [1.214853, 10.248955, 13.151201], [1.123631, 7.284695, 13.151311], [6.716206, 4.624452, 7.000246], [4.807267, 3.45065, 8.598915], [6.672289, 2.274902, 7.004185], [6.69425, 3.450814, 10.55498], [6.625399, 0.793673, 11.554066], [4.737388, 0.793424, 9.598188], [4.855245, 4.926386, 13.145031], [4.755371, 1.96389, 13.153026], [6.854686, 9.938201, 7.000185], [4.945586, 8.764516, 8.599182], [6.810586, 7.588782, 7.004549], [6.832565, 8.764559, 10.555447], [6.763655, 6.106792, 11.555535], [4.876346, 6.107933, 9.597884], [4.990009, 10.243046, 13.154541], [4.900528, 7.276086, 13.160582], [4.441056, 8.543343, 23.505574], [5.529913, 7.256283, 23.014529], [5.510872, 7.256571, 21.278702], [6.001011, 8.866581, 20.034329], [5.511253, 7.257298, 18.790603], [5.52953, 7.257333, 17.054979], [4.440125, 8.54401, 16.567601], [5.051966, 5.644956, 23.506024], [6.140661, 4.356529, 23.015392], [6.121419, 4.357181, 21.279248], [6.612053, 5.967851, 20.034959], [6.121443, 4.356879, 18.792598], [6.140261, 4.356819, 17.058145], [5.05298, 5.645587, 16.572278], [5.662677, 2.745907, 23.506279], [6.750844, 1.457574, 23.015023], [6.731529, 1.457905, 21.278992], [7.223147, 3.068578, 20.03581], [6.73134, 1.457307, 18.792296], [6.750725, 1.458086, 17.058431], [5.664975, 2.746766, 16.568505], [1.721372, 9.509771, 23.506023], [2.809729, 8.221634, 23.014753], [2.790875, 8.222019, 21.27878], [3.281799, 9.831685, 20.034862], [2.790637, 8.221153, 18.791173], [2.810417, 8.220053, 17.056461], [1.72315, 9.508022, 16.571188], [2.33222, 6.610752, 23.505558], [3.421102, 5.322958, 23.015215], [3.40236, 5.323239, 21.279074], [3.892813, 6.933477, 20.035062], [3.401634, 5.32241, 18.790566], [3.421547, 5.321871, 17.05572], [2.333943, 6.609146, 16.564016], [2.943383, 3.711895, 23.505662], [4.032096, 2.424136, 23.014853], [4.012859, 2.424466, 21.278652], [4.503311, 4.034467, 20.035135], [4.012187, 2.424338, 18.788277], [4.031842, 2.424352, 17.051621], [2.942991, 3.711904, 16.560771], [3.553617, 0.814173, 23.505813], [4.918457, 10.153996, 23.014608], [4.899115, 10.154288, 21.278265], [5.113289, 1.136274, 20.034561], [4.899237, 10.155247, 18.78801], [4.918539, 10.15417, 17.051137], [3.551521, 0.814298, 16.561897], [7.160659, 7.57699, 23.50561], [0.701215, 6.288724, 23.014948], [0.6821, 6.289717, 21.278861], [1.17267, 7.899826, 20.034929], [0.6823, 6.290626, 18.789379], [0.701069, 6.289757, 17.053669], [7.160035, 7.577901, 16.562494], [0.223828, 4.677996, 23.505904], [1.3123, 3.390024, 23.014896], [1.29359, 3.391197, 21.278964], [1.783921, 5.00168, 20.035179], [1.29388, 3.39208, 18.791208], [1.312551, 3.390331, 17.056297], [0.222213, 4.678076, 16.56916], [0.8337, 1.780202, 23.506119], [1.92273, 0.492182, 23.01513], [1.903771, 0.492381, 21.279266], [2.394819, 2.102726, 20.035106], [1.904219, 0.492152, 18.792468], [1.923431, 0.490672, 17.058841], [0.834376, 1.778538, 16.574936], [6.549523, 10.475234, 23.505743], [7.638757, 9.187601, 23.014635], [7.619157, 9.188291, 21.278797], [0.285395, 0.169953, 20.035602], [7.618664, 9.1882, 18.789626], [7.63867, 9.187878, 17.054114], [6.551012, 10.476895, 16.562604]]}}, "notes_on_the_results": {"warnings": ["One barrier is too near zero for this method to settle the type of alignment."]}, "run_times": ["r²SCAN+rVV10 relaxation of a free sheet in VASP, on 9×6 k-points (8 atoms): 1,278 s on 16 vCPUs (Intel Xeon).", "r²SCAN and HSE06 bands of a free sheet in VASP, on 12×10 k-points (8 atoms): 581 s on 60 vCPUs (AMD EPYC).", "r²SCAN bands of a free sheet with spin–orbit coupling in VASP, on 12×10 k-points (8 atoms): 486 s on 60 vCPUs (Intel Xeon).", "r²SCAN+rVV10 relaxation of a free sheet in VASP, on 11×11 k-points (7 atoms): 274 s on 16 vCPUs (AMD EPYC).", "r²SCAN and HSE06 bands of a free sheet in VASP, on 18×18 k-points (7 atoms): 652 s on 16 vCPUs (AMD EPYC).", "r²SCAN bands of a free sheet with spin–orbit coupling in VASP, on 36×36 k-points (7 atoms): 865 s on 16 vCPUs (AMD EPYC).", "r²SCAN+rVV10 search for the stack's spacing in VASP, on 3×2 k-points (109 atoms): 2,767 s on 16 vCPUs (Intel Xeon).", "r²SCAN+rVV10 relaxation of the stack in VASP, on 3×2 k-points (109 atoms): 2,059 s on 16 vCPUs (AMD EPYC).", "r²SCAN+rVV10 energy and dipole of the stack in VASP, on 3×2 k-points (109 atoms): 1,420 s on 16 vCPUs (Intel Xeon).", "r²SCAN+rVV10 energy and dipole of the stack's lower sheet in VASP, on 3×2 k-points (32 atoms): 744 s on 16 vCPUs (Intel Xeon).", "r²SCAN+rVV10 energy and dipole of the stack's upper sheet in VASP, on 3×2 k-points (77 atoms): 463 s on 16 vCPUs (AMD EPYC)."]}